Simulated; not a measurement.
{"formula": "Sr12Al14O33", "space_group": "I-4", "property": "spin–orbit splittings at the band edges", "method": {"name": "r²SCAN with spin–orbit coupling", "program": "dft", "known_error": "In our tests on 11 semiconductors with no atom heavier than tellurium, r²SCAN's split-off energies were typically 5% under the measured ones (in Carrier and Wei, arXiv:cond-mat/0403409), while its gaps are usually too narrow, and its spin splittings have had only one test against measurement (Sakano et al., arXiv:1205.3005)."}, "notes": ["The bands, and so the gap, were made self-consistent with spin–orbit coupling, with no atom moved.", "The remaining notes are on the crystal's structure and ground state.", "The gap in r²SCAN is typically 20 to 30% too narrow, by our tests."], "values": {"r²SCAN_gap_without_the_coupling_eV": 1.94, "r²SCAN_gap_with_the_coupling_eV": 1.93, "valence_top_at": "Γ", "conduction_bottom_at": "Γ", "valence_spin_splitting_meV": 0, "valence_spin_splitting_coefficient_α_eV_Å": "under 0.05", "conduction_spin_splitting_meV": 0, "conduction_spin_splitting_coefficient_α_eV_Å": "under 0.05"}, "structure": {"cell": {"a": 12.345, "c": 12.265}, "sites": [["Sr", "4e", 0, 0, 0.3147], ["Sr", "4f", 0, 0.5, 0.5199], ["Sr", "8g", 0.1054, 0.2427, 0.1176], ["Sr", "8g", 0.1392, 0.7598, 0.6214], ["Al", "2a", 0, 0, 0], ["Al", "2c", 0, 0.5, 0.25], ["Al", "8g", 0.0127, 0.766, 0.8553], ["Al", "8g", 0.0187, 0.7299, 0.3889], ["Al", "8g", 0.1269, 0.2514, 0.6236], ["O", "2b", 0, 0, 0.5], ["O", "8g", 0.0366, 0.2044, 0.7231], ["O", "8g", 0.0415, 0.2977, 0.5182], ["O", "8g", 0.0412, 0.8902, 0.9193], ["O", "8g", 0.0513, 0.598, 0.34], ["O", "8g", 0.0701, 0.3182, 0.9314], ["O", "8g", 0.0631, 0.1957, 0.3035], ["O", "8g", 0.1439, 0.7114, 0.8285], ["O", "8g", 0.1511, 0.7805, 0.4169]], "relaxed_in": "r²SCAN", "starting_structure": "a calculated one from the Materials Project"}, "ground_state": {"method": "r²SCAN", "program": "dft", "energy_above_hull_meV_per_atom": 18, "magnetic_order": "none"}, "notes_on_the_results": {"notes": ["Without the coupling, the valence edge at Γ has three levels within 116 meV. With it, the second pair of levels there lies 22 meV lower than the first, and the third 127 meV lower. The closest fit to one threefold level has a split-off energy of 33 meV. That doesn't count as a value, since unrelated levels can fit so small an energy by chance.", "Without the coupling, the conduction edge isn't a threefold level that lies clear of the other bands, so it gets no split-off energy.", "Spins at the valence edge: the band's two branches lie within 1 meV of each other. Near Γ they have no splitting that is linear in k, or one with a coefficient under 0.05 eV Å.", "Spins at the conduction edge: the band's two branches lie within 1 meV of each other. Near Γ they have no splitting that is linear in k, or one with a coefficient under 0.05 eV Å."]}, "run_times": {"this_property": ["r²SCAN+SOC single point with band energies (59 atoms, 16 k-points, with a search for the band edges over many further k-points): 6.1 min on 16 vCPUs (AMD EPYC)."]}}